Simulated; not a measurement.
{"title": "Diffusion of V through ordered Ti₂CN, by Ti vacancies", "series": ["Guests in ordered Ti₂CN, on the Ti site", "V in conducting nitrides, on a metal's site"], "method": "Plane-wave PAW DFT in our DFT code, in a neutral periodic cell of the ideal crystal, of fixed size, at 0 K, with no zero-point energy or spin–orbit coupling. The learned potential PET-OMat-S 1.0 proposed starting structures, and gives none of the values. r²SCAN relaxed them with quicker settings: a 2×2×2 k-mesh, a smearing of 0.2 eV, coarser grids, larger cores for a host's late metals, and plane waves that fade out around 390 eV. r²SCAN's energies are single points at those structures, on a 6×6×6 mesh (interpolated from a coarser one) with that cutoff at 510 eV and a search for lower electronic and magnetic states, and are extrapolated from a smearing of 0.1 eV to none. PBEsol, RPBE and optB86b-vdW gave single points on the coarse mesh, with spin only where r²SCAN has moments and with those structures stretched to each one's own lattice, and take r²SCAN's correction for the mesh.", "search": "The potential found 24 forms and tried 104 paths between them. r²SCAN then made 15 relaxations, screened the saddles that could matter by single points, and made 23 climbing-image elastic bands, from bent starts. No saddle's vibrations were calculated. The search allows one vacancy, within 5.4 Å of the guest, and at most one host atom on a wrong site, so it leaves out clusters of vacancies. This is diffusion through the perfect lattice, while in a real film grain boundaries are often much faster.", "definitions": "The migration barrier is the highest saddle of the lowest path found on which the guest can travel without end, over the defect's lowest form. The pair has to travel as a whole, so the vacancy must also get round the guest, or leave it and come back. A binding energy is positive where the two attract. The activation energies are the highest saddle over the lone guest on its site, with and without the cost of making the vacancy, and hold at low temperature while few guests are paired. But where a vacancy costs less than the binding energy, most guests on these sites are paired in equilibrium, so the one with equilibrium vacancies counts from the pair, and equals the migration barrier. Clusters aren't allowed for. A guest that prefers another sort of site has to pay that difference too. A removed host atom joins its own pure element (hexagonal close-packed Ti; diamond; N₂ gas), so energies for different sites aren't for one equilibrium. A relaxation volume is by how much the defect would swell the crystal at a fixed shape (which the bulk modulus also assumes), and directions are on the conventional cell's three axes.", "known_errors": "Against measurements, the main method's activation energies with equilibrium vacancies, taken at a pure element's chemical potential or midway between the two and not at these records' narrower limits, were 51% off on average (2.25 eV, and at worst 101% too high, for Mo in MoSi₂) for 10 cases in TiC, ZrC, NbC, NiAl, MoSi₂, TiSi₂, CoSi₂ and TiN, and 9 were too high. That misses our mark for the values. The other functionals erred alike. The cell's size and the search's limits explain a part. The rest, which wasn't tested, is probably that real samples are off stoichiometry, and diffuse by clusters of defects or along boundaries. So diffusion in a real film may be many decades faster. The barrier wasn't checked apart from the other terms. In tests, a final mesh 1.6 times as dense moved 9 barriers by 0.01 eV on average (0.4% of their size, and 0.03 eV at most), and 21 vacancies' formation energies by 0.03 eV on average (1.4% of their size, and 0.13 eV at most). Cells of twice the size moved 14 barriers by 0.09 eV on average (3.0% of their size, and 0.39 eV at most), and 12 vacancies' formation energies by 0.07 eV on average (2.3% of their size, and 0.29 eV at most). VASP in our DFT code's place moved 7 barriers by 0.01 eV on average (0.3% of their size, and 0.02 eV at most), and 4 vacancies' formation energies by 0.01 eV on average (0.3% of their size, and 0.02 eV at most). The search can miss a lower path or form. Of 53 routes that a test searched again, twice as hard and with other potentials, 4 ended with a saddle or a resting form over 0.1 eV lower, and 2 with one that much higher, by up to 23% of the barrier. Binding energies are less sure in proportion. The denser mesh moved 7 of them by 0.03 eV on average (9% of their size, and 0.06 eV at most), and the larger cells moved 10 by 0.04 eV (10%, and 0.14 eV at most).", "host": {"name": "ordered Ti₂CN", "structure": "rock salt with C and N in the γ-LiFeO₂ order, as a model of the random alloy", "space_group": "I4_1/amd (141)", "r²SCAN lattice constants, Å": [4.272, 4.272, 8.582], "r²SCAN bulk modulus, GPa": 280, "supercell": "128 sites, at least 12.08 Å from their images", "formation energy, eV per atom": {"r²SCAN": -1.54, "PBEsol": -1.47, "RPBE": -1.24, "optB86b-vdW": -1.49}, "r²SCAN mean Bader charges, e": {"Ti": 1.83, "C": -1.9, "N": -1.76}}, "values": {"migration barrier, eV": {"r²SCAN": 4.24, "PBEsol": 4.45, "RPBE": 3.97, "optB86b-vdW": 4.3}, "vacancy's formation energy, eV": {"against pure Ti": {"r²SCAN": 5.65, "PBEsol": 6.03, "RPBE": 5.2, "optB86b-vdW": 5.8}}, "activation energy with equilibrium vacancies, eV": {"against pure Ti": {"r²SCAN": 9.74, "PBEsol": 10.3, "RPBE": 9.01, "optB86b-vdW": 9.93}}, "binding energy of the lowest pair, eV": {"r²SCAN": 0.15, "PBEsol": 0.18, "RPBE": 0.17, "optB86b-vdW": 0.17}, "activation energy at a fixed concentration of vacancies, eV": {"r²SCAN": 4.09, "PBEsol": 4.27, "RPBE": 3.8, "optB86b-vdW": 4.13}, "r²SCAN binding energy of a pair 5.25 Å apart, partly with the quicker settings, eV": 0.02, "the path's highest hop that moves the guest": {"in which": "the guest moves 2.88 Å", "its top over the lowest pair, eV": {"r²SCAN": 4.11, "PBEsol": 4.45, "RPBE": 3.97, "optB86b-vdW": 4.3}}, "directions": "That barrier is for travel in all three dimensions.", "agreement": "r²SCAN, PBEsol, RPBE and optB86b-vdW put the migration barrier from 3.97 to 4.45 eV, a spread of 11% of r²SCAN's value."}, "rates": {"about": "Each is log₁₀ of a rate in s⁻¹, as ν exp(−E/kT) with that functional's energy. ν is 7 THz, the frequency in a sine-shaped well of the limiting hop's r²SCAN height, length and mass. That leaves out the entropy and the number of equivalent hops, which can add two or more decades, and an error of 0.1 eV is 0.75 decades at 400 °C.", "one pair's passages over the highest saddle": {"100 °C": {"r²SCAN": -44.5, "PBEsol": -47.2, "RPBE": -40.8, "optB86b-vdW": -45.2}, "400 °C": {"r²SCAN": -18.9, "PBEsol": -20.4, "RPBE": -16.9, "optB86b-vdW": -19.3}, "800 °C": {"r²SCAN": -7.1, "PBEsol": -8.0, "RPBE": -5.8, "optB86b-vdW": -7.3}}}, "the lowest form, in r²SCAN": {"form": "The guest is on a site of Ti, 0.17 Å from its centre. Empty site: Ti (2.9 Å from the guest).", "guest's nearest atoms' distances, Å": {"C": [1.93, 2.06, 2.16], "N": [2.12, 2.12, 2.34]}, "guest's Bader charge, e": 1.66, "guest's Bader volume, Å³": 7.9, "guest's moment, μB": 0.0, "relaxation volume, Å³": -3.9, "atoms around the guest (x y z from it, Å)": "C 0.00 -0.06 1.93; C 0.00 2.05 -0.23; N 2.11 -0.04 -0.16; N -2.11 -0.04 -0.16; C 0.00 -2.15 -0.17; N 0.00 -0.05 -2.34; Ti 2.11 0.01 1.97; Ti -2.11 0.01 1.97; Ti 2.08 2.06 -0.15; Ti -2.08 2.06 -0.15; Ti 0.00 -2.22 1.95; Ti 2.12 -2.15 -0.19; Ti -2.12 -2.15 -0.19; Ti 0.00 2.07 -2.33; Ti 0.00 -2.16 -2.30; Ti 2.11 -0.04 -2.35; Ti -2.11 -0.04 -2.35"}, "the highest saddle, in r²SCAN": {"on a hop in which": "an atom of Ti moves 2.89 Å", "that atom's nearest atoms' distances, Å": {"N": [1.85, 2.19], "C": [1.91, 2.12]}, "guest's nearest atoms' distances, Å": {"C": [1.98, 2.03, 2.18], "N": [1.99, 2.24, 2.36], "Ti": [2.5]}, "guest's Bader charge, e": 1.55, "guest's Bader volume, Å³": 7.9, "guest's moment, μB": 0.0, "relaxation volume, Å³": 3.0, "atoms around the guest (x y z from it, Å)": "C -0.15 -0.10 1.98; N 1.98 -0.11 -0.16; C -0.15 2.02 -0.16; C -0.22 -2.15 -0.26; N -0.20 -0.21 -2.22; N -2.35 0.12 0.05; Ti -1.87 -1.17 -1.18; Ti 1.98 -0.12 2.01; Ti -0.16 2.03 1.97; Ti 1.98 2.04 -0.20; Ti -0.24 -2.24 1.91; Ti 1.94 -2.26 -0.21; Ti -0.23 1.94 -2.28; Ti 1.94 -0.14 -2.34; Ti -2.32 -0.14 2.02; Ti -2.31 2.06 -0.20; Ti -0.07 -2.39 -2.45; N 1.98 2.02 1.97"}, "path": {"about": "Energies here are r²SCAN's with the quicker settings, over form A, which is the lowest with the final ones. These hops can be repeated without end, and each round advances the guest by 2.14 Å along [1 0 0] on average.", "forms": {"A": {"energy, eV": 0.0, "form": "The guest is on a site of Ti, 0.17 Å from its centre. Empty site: Ti (2.9 Å from the guest)."}, "B": {"energy, eV": -0.02, "form": "The guest is on a site of Ti, 0.14 Å from its centre. Empty site: Ti (2.9 Å from the guest)."}, "C": {"energy, eV": 0.11, "form": "The guest is on a site of Ti, 0.08 Å from its centre. Empty site: Ti (3.0 Å from the guest)."}, "D": {"energy, eV": 0.01, "form": "The guest is on a site of Ti, 0.08 Å from its centre. Empty site: Ti (4.4 Å from the guest)."}, "E": {"energy, eV": 0.06, "form": "The guest is on a site of Ti, 0.11 Å from its centre. Empty site: Ti (2.9 Å from the guest)."}, "F": {"energy, eV": 0.11, "form": "The guest is on a site of Ti, 0.1 Å from its centre. Empty site: Ti (3.0 Å from the guest)."}}, "hops": [{"from": "B", "to": "C", "in which": "the guest moves 2.88 Å", "top, eV": 4.04}, {"from": "C", "to": "D", "in which": "an atom of Ti moves 2.9 Å", "top, eV": 3.82}, {"from": "D", "to": "C", "in which": "an atom of Ti moves 2.9 Å", "top, eV": 3.82}, {"from": "C", "to": "B", "in which": "the guest moves 2.88 Å", "top, eV": 4.04}, {"from": "B", "to": "E", "in which": "an atom of Ti moves 2.87 Å", "top, eV": 3.69}, {"from": "E", "to": "F", "in which": "an atom of Ti moves 2.89 Å", "top, eV": 4.18}, {"from": "F", "to": "F", "in which": "the guest moves 2.99 Å", "top, eV": 3.51}, {"from": "F", "to": "E", "in which": "an atom of Ti moves 2.89 Å", "top, eV": 4.18}, {"from": "E", "to": "B", "in which": "an atom of Ti moves 2.87 Å", "top, eV": 3.69}]}, "run_times": ["r²SCAN relaxation of the perfect supercell, in our DFT code (128 atoms): 63 s on 16 vCPUs (AMD EPYC).", "r²SCAN single points at the full cutoff, on the fine mesh with a search for lower electronic states, and on the coarse mesh, in our DFT code, 2 runs (127 to 128 atoms): 909 to 1,407 s each on 16 vCPUs (AMD EPYC).", "single points in PBEsol, RPBE, optB86b-vdW, in our DFT code, 2 runs (127 to 128 atoms): 143 to 156 s each on 8 vCPUs (AMD EPYC).", "relaxations of a reference crystal or molecule in each functional, in our DFT code, 10 runs (1 to 8 atoms): 5 to 119 s each on 8 vCPUs (AMD EPYC).", "a search for forms and paths with the learned potential PET-OMat-S 1.0, which only proposes structures (127 atoms): 611 s on 8 vCPUs (Intel Xeon).", "a stretch of the search for the lowest path, which is many r²SCAN relaxations and elastic bands, in our DFT code (127 atoms): 1,323 s on one H100.", "r²SCAN single points at the full cutoff, on the fine mesh with a search for lower electronic states, and on the coarse mesh, in our DFT code, 8 runs (127 to 128 atoms): 28 to 46 s each on one H100.", "single points in PBEsol, RPBE, optB86b-vdW, in our DFT code, 2 runs (127 to 128 atoms): 25 to 80 s each on one H100.", "a search for single sites' forms with the learned potential PET-OMat-S 1.0, which only proposes structures, 2 runs (127 to 128 atoms): 58 to 212 s each on 4 vCPUs (AMD EPYC, Intel Xeon).", "r²SCAN relaxations of one site, in our DFT code, 2 runs (127 to 128 atoms): 420 to 500 s each on 8 vCPUs (AMD EPYC, AMD EPYC 9755)."]}